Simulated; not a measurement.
{"formula": "Y3PdAu2", "space_group": "P4/mmm", "property": "plasma frequency and Fermi velocity", "method": {"name": "r²SCAN", "program": "The DFT code and BoltzTraP2 26.3.1", "known_error": "In our tests on 28 metals, its plasma frequencies missed the measured ones by 13% in the median and were mostly too high, most of all in the magnets Fe and FeSn, at 1.7 and 2.6 times the measured."}, "notes": ["BoltzTraP2 interpolated the bands from 355 irreducible k-points. The sums over the Fermi surface are at 300 K, without spin–orbit coupling. The plasma frequency is Drude's, unscreened. All electrons are taken to have one mean free path λ, which isn't calculated. Correlations that make electrons heavier are left out."], "structure": {"cell": {"a": 3.555, "c": 10.686}, "sites": [["Y", "1a", 0, 0, 0], ["Y", "2g", 0, 0, 0.3382], ["Pd", "1d", 0.5, 0.5, 0.5], ["Au", "2h", 0.5, 0.5, 0.1699]], "relaxed_in": "r²SCAN", "starting_structure": "a calculated one from the Alexandria database"}, "values": {"plasma_frequency_eV": 5.35, "rms_fermi_velocity_1e5_m_per_s": 6.11, "resistivity_times_mean_free_path_1e-16_ohm_m2": 11.2, "lowest_plasma_frequency_eV": 4.91, "highest_plasma_frequency_eV": 5.56, "resistivity_times_mean_free_path_along_best_axis_1e-16_ohm_m2": 10.5, "resistivity_times_mean_free_path_along_worst_axis_1e-16_ohm_m2": 13.2}, "ground_state": {"method": "r²SCAN", "program": "dft", "energy_above_hull_meV_per_atom": 45, "magnetic_order": "none"}, "notes_on_the_results": {"notes": ["The plasma frequency is 5.56 eV in the ab plane and 4.91 along c, with a root mean square of 5.35. On their own k-mesh, these sums have 0.66 states per eV and atom at the Fermi level.", "The resistivity times λ is 10.5 × 10⁻¹⁶ Ω m² in the ab plane and 13.2 along c, with a harmonic mean of 11.2."]}, "run_times": {"this_property": ["r²SCAN single point with band energies, 2 runs (6 atoms, 324 k-points): 12 s (bands at 60 k-points) and 13 s (bands at 162 k-points) on 4 vCPUs (AMD EPYC).", "r²SCAN single point with band energies, 3 runs (6 atoms, 324 k-points): from 7 s (bands at 355 k-points) to 10 s (bands at 320 k-points) on 16 vCPUs (AMD EPYC), summing to 25 s.", "BoltzTraP2, band interpolation and Boltzmann transport, 3 runs (6 atoms, 6 bands): from 11 s (60 irreducible k-points) to 12 s (162 irreducible k-points) on 4 vCPUs (AMD EPYC), summing to 34 s.", "Together these used 11 vCPU-minutes."]}}